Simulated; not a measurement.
{"formula": "Sr2ZnP2", "space_group": "Cmc2_1", "property": "band gap", "method": {"name": "HSE06, without phonons or spin–orbit coupling, but for the values that name the coupling", "program": "dft", "known_error": "In our tests on 150 semiconductors to which it gave 1 to 4 eV, HSE06 missed the measured gap by 0.3 eV on average, and was up to about 1 eV too narrow in ionic ones."}, "notes": ["Coordinates of k are in the reciprocal axes of the conventional cell."], "structure": {"cell": {"a": 4.197, "b": 16.093, "c": 7.395}, "sites": [["Sr", "4a", 0, 0.0348, 0], ["Sr", "4a", 0, 0.2064, 0.3281], ["Zn", "4a", 0, 0.4054, 0.1412], ["P", "4a", 0, 0.165, 0.7215], ["P", "4a", 0, 0.4385, 0.7982]], "relaxed_in": "r²SCAN+rVV10", "starting_structure": "a calculated one from the Alexandria database"}, "values": {"band_gap_eV": 1.54, "gap_type": "indirect", "valence_top_at": "Γ", "conduction_bottom_at": "zone-boundary point k = (0, 1, 0)", "least_direct_gap_eV": 1.58, "least_direct_gap_at": "Γ", "band_gap_with_spin_orbit_eV": 1.54}, "ground_state": {"method": "r²SCAN+rVV10", "program": "dft", "energy_above_hull_meV_per_atom": 0, "band_gap_eV": 1.14, "magnetic_order": "none"}, "notes_on_the_results": {"notes": ["Spin–orbit coupling doesn't change the gap in r²SCAN on this structure, and so is taken not to change HSE06's."]}, "run_times": {"this_property": ["HSE06 single point (10 atoms, 80 k-points): 20 s on 16 vCPUs (AMD EPYC).", "r²SCAN single point, 2 runs (10 atoms): 15 s (160 k-points) and 18 s (48 k-points) on 4 vCPUs (AMD EPYC).", "r²SCAN single point with band energies, 2 runs (10 atoms, 48 k-points): 11 s (bands at 8 k-points) and 24 s (bands at 66 k-points) on 4 vCPUs (AMD EPYC).", "r²SCAN+SOC single point with band energies (10 atoms, 48 k-points, with a search for the band edges over many further k-points): 29 s on 16 vCPUs (AMD EPYC).", "Together these used 18 vCPU-minutes.", "Of these, the runs added for a study of the band edges with spin–orbit coupling (methods run: r²SCAN, r²SCAN+SOC) used 12 vCPU-minutes.", "A calculation may also rest on runs that weren't added for it."]}}